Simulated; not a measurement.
{"formula": "Ba2BiIrO6", "space_group": "P-1", "property": "effective masses", "method": {"name": "r²SCAN without spin–orbit coupling or phonons, as the bare bands' conductivity masses, averaged over each edge's carriers at 300 K", "program": "The DFT code and BoltzTraP2 26.3.1"}, "notes": ["A carrier's mass is the harmonic mean over directions.", "The distance to the next band is the least at one k-point, among the states within 0.1 eV of the edge.", "Spin–orbit coupling on its heavy atoms can change the masses markedly.", "The moments are held in their order, which a real crystal may have lost at 300 K. Another order, even of nearly the same energy, can halve or double a heavy mass.", "The remaining notes are on the crystal's structure and ground state.", "The crystal's structure is within 0.1 Å of space group R-3.", "The ground state's two gaps alone don't show whether spin–orbit coupling has inverted the bands.", "The magnetic orders were compared without spin–orbit coupling, which is strong on Ir, and can change which is lowest.", "r²SCAN can choose the wrong magnetic order, or give one to a crystal that really has none."], "caution": "Some of these results are doubtful; see the notes after them.", "values": {"electron_mass_mₑ": 2.5, "electron_masses_by_direction_mₑ": {"at 23° from b": 1.2, "at 8° from c": 3.1, "at 9° from the normal to the bc plane": 16}, "electron_density_of_states_mass_mₑ": 3.1, "effective_density_of_conduction_states_at_300_K_per_cm3": 1.4e+20, "distance_to_the_next_conduction_band_of_its_spin_eV": 0.1, "hole_mass_mₑ": 3.7, "hole_masses_by_direction_mₑ": {"at 24° from b": 1.8, "at 31° from the normal to the ab plane": 4.5, "at 2° from the normal to the bc plane": 23}, "hole_density_of_states_mass_mₑ": 7.0, "effective_density_of_valence_states_at_300_K_per_cm3": 4.6e+20, "distance_to_the_next_valence_band_of_its_spin_eV": 0.32}, "structure": {"cell": {"a": 5.953, "b": 5.959, "c": 5.962, "alpha": 60.95, "beta": 60.95, "gamma": 60.96}, "sites": [["Ba", "2i", 0.2514, 0.2514, 0.2515], ["Bi", "1a", 0, 0, 0], ["Ir", "1h", 0.5, 0.5, 0.5], ["O", "2i", 0.2287, 0.3105, 0.7302], ["O", "2i", 0.2651, 0.7761, 0.687], ["O", "2i", 0.3132, 0.7272, 0.2241]], "relaxed_in": "r²SCAN", "starting_structure": "a calculated one from the Materials Project"}, "ground_state": {"method": "r²SCAN", "program": "dft", "energy_above_hull_meV_per_atom": 20, "magnetic_order": "antiferromagnetic"}, "notes_on_the_results": {"notes": ["The gap of these bands, 0.12 eV, is well under HSE06's, 1.23, but HSE06 can overstate the gaps of such compounds, so either may be the nearer.", "The real crystal may be a metal, without these band edges.", "The magnetic cell is twice as large as the crystal's primitive cell. That folds the bands, so the next band can be the same one, brought from another wavevector.", "The remaining notes are on the crystal's structure and ground state.", "Without a U, the gap in r²SCAN of a compound with moments on an open d shell can be several times too narrow."], "on_the_method": {"known_error": "We have no test on magnets or on bands as narrow as its holes', whose masses depend strongly on the functional, and whose real carriers often hop as small polarons."}}, "run_times": {"this_property": ["r²SCAN single point with band energies, 6 runs (20 atoms, 288 k-points, spin-polarised): from 93 s (bands at 1 k-point) to 4.6 min (bands at 269 k-points) on 16 vCPUs, summing to 18 min.", "BoltzTraP2, band interpolation and Boltzmann transport (20 atoms, 8 bands, 642 irreducible k-points): 10 s on 4 vCPUs (AMD EPYC).", "Together these used 4.9 vCPU-hours."]}}